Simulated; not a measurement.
{"formula": "K2Ru(SO4)2·6H2O", "space_group": "P2_1/c", "property": "relaxed structure and formation energy", "method": {"name": "r²SCAN", "program": "dft", "known_error": "On oxides and halides in our tests, it missed measured formation enthalpies by 0.07 eV per atom and volumes by 1% on average. Its competing phases and elements may have used any of our builds. Put on one zero, their energies agreed within 0.13 meV per atom in nine of ten, but about one magnetic run in fifty ended in another state."}, "notes": ["A learned potential took the relaxation's first steps, and DFT finished it. No distortion of lower symmetry was looked for, except any that an order of spins or orbitals brings, so the crystal may be unstable against one.", "The hull is built from a list of measured and predicted phases of these elements, in the same method. Most of those were relaxed by a learned potential and then loosely by DFT, which in a few left the potential's cell as it was.", "In our tests the cohesive energies of 22 transition metals missed by 0.4 eV per atom on average, and a compound carries its elements' errors in proportion.", "The formation energy leaves out zero-point energy, which matters with so much hydrogen.", "A label such as H1 counts that element's sites, in the structure's order.", "The formation energy is relative to bcc K, hcp Ru, H₂ molecules, orthorhombic S₈ and O₂ molecules.", "Our list of phases has no other structure of this formula, so none was compared.", "The gap in r²SCAN is typically 20 to 30% too narrow, by our tests."], "structure": {"cell": {"a": 6.142, "b": 12.257, "c": 8.863, "beta": 104.89}, "sites": [["K", "4e", 0.3531, 0.155, 0.6422], ["Ru", "2a", 0, 0, 0], ["H", "4e", 0.0026, 0.1918, 0.8623], ["H", "4e", 0.0683, 0.6028, 0.7692], ["H", "4e", 0.0951, 0.1222, 0.2569], ["H", "4e", 0.3237, 0.0871, 0.2209], ["H", "4e", 0.3314, 0.6478, 0.5283], ["H", "4e", 0.3514, 0.559, 0.4067], ["S", "4e", 0.2714, 0.6318, 0.0843], ["O", "4e", 0.041, 0.1186, 0.832], ["O", "4e", 0.0486, 0.6705, 0.1004], ["O", "4e", 0.1706, 0.1136, 0.1728], ["O", "4e", 0.2441, 0.57, 0.9375], ["O", "4e", 0.3173, 0.5688, 0.508], ["O", "4e", 0.379, 0.5599, 0.2173], ["O", "4e", 0.4217, 0.727, 0.085]], "relaxed_in": "r²SCAN", "before_relaxation": {"source": "a calculated one from the Materials Project", "space_group": "P2_1/c", "cell": {"a": 6.224, "b": 12.458, "c": 8.982, "beta": 104.92}, "sites": [["K", "4e", 0.3534, 0.1527, 0.6417], ["Ru", "2a", 0, 0, 0], ["H", "4e", 0.0035, 0.1909, 0.8627], ["H", "4e", 0.0675, 0.6032, 0.7697], ["H", "4e", 0.0909, 0.1238, 0.2539], ["H", "4e", 0.3227, 0.0886, 0.2209], ["H", "4e", 0.3293, 0.6467, 0.5271], ["H", "4e", 0.3472, 0.5597, 0.4027], ["S", "4e", 0.2691, 0.636, 0.0867], ["O", "4e", 0.0407, 0.1176, 0.8324], ["O", "4e", 0.049, 0.6726, 0.1079], ["O", "4e", 0.1688, 0.1134, 0.1714], ["O", "4e", 0.237, 0.5759, 0.9395], ["O", "4e", 0.3144, 0.5682, 0.5045], ["O", "4e", 0.3826, 0.5638, 0.2165], ["O", "4e", 0.4158, 0.7311, 0.0861]]}}, "values": {"formation_energy_eV_per_atom": -1.294, "energy_above_hull_meV_per_atom": 27, "cohesive_energy_eV_per_atom": 3.93, "band_gap_eV": 2.7, "gap_is_direct": false, "least_direct_gap_eV": 2.72, "density_g_per_cm3": 2.47, "volume_Å3_per_atom": 10.4, "magnetic_order": "none", "dimensions_of_bonding": 3, "is_polar": false, "nearest_neighbours_Å": {"H–O": 0.98, "S–O": 1.48, "Ru–O": 2.11, "K–O": 2.71}, "neighbours": {"K": "9 O at 2.71 to 3.41 Å [1 more O at 3.70 Å]", "Ru": "6 O (2 at 2.11, 2 at 2.13 and 2 at 2.14 Å) [RuO₆ octahedron, angles 86 to 94°]", "H1, H3 and H4": "1 O at 0.98 Å, facing 1 O at 1.76 to 1.82 Å (O–H···O 167 to 173°)", "H2, H5 and H6": "1 O at 0.98 to 0.99 Å, facing 1 O at 1.65 to 1.73 Å (O–H···O 166 to 177°)", "S": "4 O (2 at 1.48 and 2 at 1.49 Å)", "O1 and O3": "2 H at 0.98 to 0.99 Å (106 to 107° apart), 1 Ru at 2.13 to 2.14 Å and 1 K at 2.89 to 3.09 Å", "O2 and O6": "1 S at 1.48 to 1.49 Å and 1 K at 2.71 to 2.83 Å", "O4": "1 S at 1.48 Å and 2 K at 2.93 and 3.27 Å", "O5": "2 H at 0.98 Å (105° apart), 1 Ru at 2.11 Å and 1 K at 3.41 Å", "O7": "1 S at 1.49 Å and 2 K at 2.85 and 2.86 Å"}, "shortest_distances_of_other_pairs_Å": {"K–S": 3.44}, "lowest_mixture_of_other_formulas": [{"formula": "H2O", "space_group": "Cmc2_1", "share_of_atoms": 0.508, "formation_energy_eV_per_atom": -1.045, "structure_is_from": "the Materials Project"}, {"formula": "KHSO4", "space_group": "Pbca", "share_of_atoms": 0.282, "formation_energy_eV_per_atom": -1.667, "structure_is_from": "the Materials Project"}, {"formula": "K3HS2O8", "space_group": "C2/c", "share_of_atoms": 0.113, "formation_energy_eV_per_atom": -1.857, "structure_is_from": "the Materials Project"}, {"formula": "RuO2", "space_group": "P4_2/mnm", "share_of_atoms": 0.085, "formation_energy_eV_per_atom": -1.193, "structure_is_from": "the Materials Project"}, {"formula": "RuS2", "space_group": "Pa-3", "share_of_atoms": 0.012, "formation_energy_eV_per_atom": -0.703, "structure_is_from": "the Materials Project"}], "energy_above_that_mixture_meV_per_atom": 27}, "notes_on_the_results": {"notes": ["The relaxed crystal is itself among the listed phases, one from the Materials Project, and the Materials Project or the COD lists a sample in its space group.", "No moments survive from a start with parallel spins.", "The band gap is indirect, from the zone-boundary point k = (0.5, 0, 0) to Γ. The least direct gap lies at Γ. Here k is in the reciprocal axes of the conventional cell."]}, "run_times": {"relaxation_and_ground_state": ["The learned potential PET-MAD, first guess at the structure, which DFT may not use (62 atoms): 25 s on 4 vCPUs (AMD EPYC).", "r²SCAN single point, 2 runs (62 atoms): 14 s (20 k-points, spin-polarised) and 20 s (72 k-points) on 16 vCPUs (AMD EPYC).", "r²SCAN relaxation (62 atoms, 20 k-points, 6 steps): 20 s on 16 vCPUs (AMD EPYC).", "r²SCAN single point with band energies, 2 runs (62 atoms, 20 k-points): 17 s (bands at 20 k-points) and 36 s (bands at 69 k-points) on 16 vCPUs (AMD EPYC).", "Together these used 30 vCPU-minutes."]}}